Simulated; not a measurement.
{"material": "amorphous In₇₈Sn₁₂W₁₀ oxide", "family": "amorphous oxide semiconductors", "design": {"base": "In", "second": "Sn", "second_percent": 12, "third": "W", "third_percent": 10, "fourth": null, "fourth_percent": 0}, "nominal_atomic_percent": {"In": 28.78, "O": 63.1, "Sn": 4.43, "W": 3.69}, "method": "One cell of this glass, which learned potentials quenched from the melt and DFT then relaxed. One cell's values scatter about the glass's. Springs kept the hot anions from pairing. So fast a quench leaves more disorder than a real glass has, and the composition may really crystallise or unmix. VASP then calculated the cells in r²SCAN+rVV10 at one k-point, without spin. A cell counts as relaxed if no force is over 0.15 eV/Å. A learned potential proposes how the ions follow a strain or a field, and directions in which it slides are pinned. That can leave one cell's modulus a fifth too high. The moduli are Voigt's averages, an upper bound. Neighbours are counted within 1.32 times the cation's usual distance to its three nearest anions, and their means are over the cations. The mean bond length averages each kind of bond's median. The formation energy is from the elements' crystals and molecules, whose runs had their own cutoff and k-meshes, with no correction. The electrons' responses are plain r²SCAN's. ε∞ is from our DFT code, by perturbation theory on a 3×3×3 mesh, with the cells as VASP had relaxed them. The ions' part of κ is VASP's, with Born charges from a finite field at one k-point. The spectrum is VASP's, of independent electrons on a 3×3×3 mesh, with the empty bands raised by HSE06's shift. Tauc's line is fitted where α is 30,000 to 200,000 per cm, and no gap is given where it ends well below the cells' lowest transitions. The index is at 633 nm, from our DFT code's ε∞, with that spectrum's dispersion.", "check_against_measurements": {"summary": "Against measurements on dense films and bulk glasses of oxides and oxynitrides, this method's mean error, and its root-mean-square error in a change, were: density 1% low and 5% (45 cases); Young's modulus 18% low and 21% (29 cases); index 1% high and 3% (34 cases); dielectric constant κ 3% low and 37% (76 cases); Tauc gap 13% low and 23% (31 cases, and 1 with no value). Over amorphous materials of all sorts, they were 1% high and 2% for 50 bond lengths, and 1% high and 13% for 53 coordination numbers. No formation energy or thermal conductivity was compared. Those cases had ε∞ from VASP's finite field at one k-point, so the index and κ with our DFT code's ε∞ haven't been compared with measurements.", "properties": {"density": {"bar": "met", "least_change_taken_as_resolved": "12%"}, "Young's modulus": {"bar": "missed, with an error in a change of 21% (23% among films), against a bar of 11% and 64% for predicting no change", "least_change_taken_as_resolved": "26%"}, "refractive index": {"bar": "missed, with an error in a change of 4.1% among films, against a bar of 3.5% and 19% for predicting no change", "least_change_taken_as_resolved": "7%"}, "dielectric constant κ": {"bar": "missed, with an error in a change of 37% (45% among films), against a bar of 15% and 90% for predicting no change", "least_change_taken_as_resolved": "57%"}, "mean bond length": {"bar": "missed, with an error in a change of 2.7% among films, against a bar of 2% and 22% for predicting no change", "least_change_taken_as_resolved": "4%"}, "mean coordination number": {"bar": "missed, with an error in a change of 13% (15% among films), against a bar of 10% and 69% for predicting no change", "least_change_taken_as_resolved": "17%"}}}, "atoms_in_the_cell": {"In": 28, "O": 62, "Sn": 4, "W": 4}, "density_g_per_cm3": 6.807, "youngs_modulus_gpa": 92.238, "mean_coordination": 5.528, "mean_bond_length_angstrom": 2.108, "formation_energy_ev_per_atom": -1.851, "static_dielectric_constant": 15.189, "refractive_index": 2.136, "tauc_gap_ev": 2.58, "bulk_modulus_gpa": 97.826, "shear_modulus_gpa": 34.344, "electronic_dielectric_constant": 4.317, "hse06_gap_between_levels_at_gamma_ev": 2.287, "failures": [], "structure_from_the_learned_potential": {"cubic_cell_side_angstrom": 10.995, "positions_angstrom": {"In": [[6.477, 3.709, 1.227], [2.571, 7.563, 7.06], [1.025, 2.83, 5.406], [7.102, 6.189, 3.456], [9.223, 1.863, 7.391], [10.929, 0.969, 2.214], [7.099, 0.146, 1.959], [1.001, 4.447, 0.665], [0.445, 4.692, 8.384], [9.394, 8.834, 2.57], [1.377, 8.449, 3.368], [9.246, 5.978, 0.476], [5.758, 7.561, 6.793], [3.533, 7.181, 1.225], [4.867, 0.237, 7.034], [8.272, 4.796, 6.477], [10.458, 6.826, 5.398], [6.596, 7.967, 0.658], [9.025, 2.245, 10.879], [6.893, 4.99, 9.224], [2.503, 5.594, 4.517], [7.717, 10.256, 9.429], [4.947, 8.592, 4.017], [8.905, 7.581, 8.124], [7.803, 9.592, 5.6], [4.542, 3.549, 6.65], [5.057, 1.479, 10.07], [1.745, 1.471, 10.514]], "O": [[0.265, 10.639, 0.185], [10.784, 5.371, 10.198], [10.781, 2.37, 3.747], [7.739, 4.327, 2.751], [2.031, 3.707, 2.555], [9.374, 8.399, 6.191], [7.919, 9.936, 3.52], [1.488, 7.234, 5.356], [8.756, 1.01, 9.242], [10.963, 3.038, 7.235], [10.01, 5.915, 7.349], [1.952, 8.571, 9.663], [4.111, 7.007, 5.492], [10.134, 8.92, 9.32], [2.426, 6.652, 2.826], [8.154, 7.197, 1.884], [4.262, 7.991, 8.152], [7.708, 9.717, 0.423], [5.293, 9.962, 2.14], [4.608, 2.101, 8.187], [3.109, 9.589, 3.757], [4.909, 5.002, 8.07], [10.669, 7.86, 0.756], [0.944, 0.62, 8.824], [8.699, 2.978, 5.265], [8.943, 1.157, 1.618], [10.355, 4.872, 1.879], [2.019, 3.482, 9.643], [7.226, 6.275, 7.514], [2.701, 5.635, 0.153], [2.235, 5.736, 8.097], [7.604, 0.826, 6.169], [7.96, 3.501, 8.036], [6.838, 1.77, 3.395], [0.092, 2.471, 0.382], [1.981, 0.996, 5.949], [8.801, 5.634, 4.671], [4.718, 8.164, 10.797], [8.109, 4.129, 10.886], [5.6, 9.694, 5.833], [4.062, 1.308, 3.084], [7.829, 6.847, 10.101], [10.572, 7.428, 3.436], [3.736, 2.622, 0.424], [5.207, 1.736, 5.613], [1.145, 9.167, 7.024], [0.017, 10.081, 3.009], [7.411, 9.048, 7.818], [6.727, 7.654, 4.845], [2.937, 3.798, 5.402], [4.826, 3.945, 2.574], [6.524, 1.724, 0.481], [0.341, 4.775, 4.784], [3.147, 10.53, 7.898], [3.503, 0.054, 10.766], [2.019, 1.095, 1.695], [5.353, 4.628, 10.615], [5.625, 10.652, 9.108], [2.23, 8.956, 1.266], [10.422, 0.278, 6.648], [5.426, 7.104, 2.339], [6.348, 3.966, 5.498]], "Sn": [[9.739, 4.116, 3.597], [3.353, 10.549, 1.962], [3.525, 4.871, 9.514], [3.874, 9.448, 9.479]], "W": [[0.43, 8.992, 10.586], [6.938, 2.2, 5.075], [3.52, 2.768, 2.206], [1.127, 10.941, 7.17]]}}, "structure_relaxed_by_dft": {"cubic_cell_side_angstrom": 10.973, "positions_angstrom": {"In": [[6.461, 3.706, 1.237], [2.576, 7.532, 7.027], [1.023, 2.826, 5.382], [7.069, 6.153, 3.476], [9.196, 1.845, 7.385], [10.901, 0.966, 2.202], [7.081, 0.152, 1.946], [0.99, 4.461, 0.718], [0.46, 4.666, 8.375], [9.341, 8.821, 2.536], [1.338, 8.423, 3.346], [9.225, 5.991, 0.477], [5.766, 7.537, 6.777], [3.509, 7.151, 1.23], [4.87, 0.239, 7.001], [8.289, 4.775, 6.493], [10.438, 6.817, 5.394], [6.554, 7.954, 0.678], [9.018, 2.276, 10.844], [6.877, 5.002, 9.225], [2.51, 5.586, 4.482], [7.726, 10.216, 9.432], [4.953, 8.584, 4.004], [8.894, 7.569, 8.122], [7.812, 9.584, 5.592], [4.535, 3.561, 6.632], [5.04, 1.466, 10.047], [1.748, 1.484, 10.49]], "O": [[0.283, 10.643, 0.193], [10.769, 5.352, 10.191], [10.752, 2.36, 3.732], [7.713, 4.291, 2.775], [2.023, 3.689, 2.582], [9.376, 8.396, 6.201], [7.887, 9.931, 3.515], [1.491, 7.225, 5.317], [8.749, 0.999, 9.239], [10.937, 3.021, 7.214], [10.012, 5.906, 7.353], [1.948, 8.558, 9.623], [4.122, 6.958, 5.46], [10.109, 8.919, 9.322], [2.324, 6.596, 2.765], [8.097, 7.16, 1.894], [4.264, 7.992, 8.112], [7.727, 9.674, 0.454], [5.29, 9.911, 2.094], [4.69, 2.097, 8.146], [3.097, 9.532, 3.719], [4.919, 4.995, 8.069], [10.629, 7.851, 0.762], [0.932, 0.603, 8.816], [8.685, 2.96, 5.262], [8.925, 1.158, 1.584], [10.312, 4.878, 1.894], [2.062, 3.44, 9.545], [7.229, 6.254, 7.504], [2.67, 5.618, 0.147], [2.24, 5.735, 8.087], [7.56, 0.828, 6.173], [7.966, 3.492, 8.068], [6.833, 1.765, 3.368], [0.104, 2.499, 0.377], [1.998, 1.013, 5.938], [8.777, 5.622, 4.682], [4.688, 8.126, 10.771], [8.085, 4.145, 10.881], [5.586, 9.683, 5.802], [4.103, 1.263, 3.045], [7.803, 6.865, 10.083], [10.5, 7.424, 3.438], [3.732, 2.633, 0.431], [5.178, 1.744, 5.55], [1.179, 9.16, 6.97], [10.969, 10.062, 3.001], [7.388, 9.029, 7.799], [6.736, 7.649, 4.841], [2.94, 3.79, 5.376], [4.818, 3.931, 2.597], [6.495, 1.727, 0.486], [0.345, 4.768, 4.778], [3.142, 10.55, 7.895], [3.49, 0.046, 10.752], [2.024, 1.105, 1.711], [5.34, 4.692, 10.641], [5.625, 10.613, 9.113], [2.186, 8.935, 1.236], [10.392, 0.271, 6.615], [5.377, 7.068, 2.358], [6.348, 3.975, 5.502]], "Sn": [[9.71, 4.108, 3.604], [3.343, 10.514, 1.94], [3.526, 4.866, 9.503], [3.87, 9.429, 9.453]], "W": [[0.448, 8.987, 10.584], [6.918, 2.205, 5.054], [3.514, 2.745, 2.222], [1.128, 10.929, 7.149]]}}, "run_times": ["r²SCAN response to a field in our DFT code, 4 runs (97 to 103 atoms): 34 to 41 s each on one H100."]}